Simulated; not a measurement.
{"formula": "Ta3W", "space_group": "P4/mmm", "property": "optical response and colour of a metal", "method": {"name": "r²SCAN", "program": "dft", "known_error": "In our tests on 21 metals, its reflectance near 633 nm missed the measured one by 4 percentage points in the median, but by 19 to 28 in copper, TiN and AuAl₂, and in an earlier test by 38 in VN."}, "notes": ["The spectrum is that of independent particles, without local fields or spin–orbit coupling. The free electrons' damping isn't calculated, but taken as 0.1 eV. The transitions between bands are smeared by 0.1 eV, and their lifetimes, which would smooth peaks and dips, are left out.", "A reflectance is a flat surface's at normal incidence, and the colour is that of its mirror reflection in daylight. They and ε are means over polarisations. The film is free-standing and has that mean ε, and the sunlight is AM1.5G. The sphere is far smaller than the wavelength, and a value for a range is a mean over photon energy. The dip is the lowest clear local minimum from 390 to 750 nm, and its place is only rough.", "The lowest plasmon is taken as the first energy at which ε₁ rises through zero with an ε₂ under 2, or under 5 if that zero is sharp. The strongest peak of energy loss can lie far higher. Over 8 eV ε₁ often grazes zero, so the plasmon can be many eV wide, and another zero could have counted. Its energy hasn't been tested against measurement."], "caution": "The crystal's structure or ground state is in some doubt; see the notes after the results.", "structure": {"cell": {"a": 4.615, "c": 3.265}, "sites": [["Ta", "1a", 0, 0, 0], ["Ta", "2e", 0, 0.5, 0.5], ["W", "1c", 0.5, 0.5, 0]], "relaxed_in": "r²SCAN", "starting_structure": "a calculated one from the Alexandria database"}, "values": {"unscreened_plasma_energy_of_free_electrons_eV": 8.17, "least_unscreened_plasma_energy_over_polarisations_eV": 8.05, "polarisation_of_plasmon_and_onset": "none, as they are those of the mean ε", "lowest_plasmon_eV": 23.42, "interband_onset_eV": null, "reflectance_percent": {"450 nm": 47, "550 nm": 45, "633 nm": 46, "650 nm": 48}, "permittivity_at_633_nm": {"ε1": -0.45, "ε2": 12}, "dip_in_reflectance": {"wavelength_nm": 580, "reflectance_percent": 44}, "interband_ε2": {"0.5 eV": 44, "0.75 eV": 13, "1 eV": 7.4, "1.25 eV": 6.8, "1.5 eV": 8.2, "2 eV": 12, "3 eV": 17, "5 eV": 16}, "plasmonic_quality_−ε1/ε2_at_633_nm": 0.04, "colour_CIELAB": {"L*": 73, "a*": 1, "b*": -2, "C*": 2}, "sunlight_absorbed_by_an_opaque_piece_percent": 34, "daylight_through_a_10_nm_film_percent": 31, "width_of_hyperbolic_range_eV": 0.0, "absorption_of_a_small_sphere_in_water_um2_per_um3": {"400 to 700 nm": 15, "700 to 1350 nm": 5.8}, "mean_interband_ε2_from_800_to_2500_nm": 12}, "ground_state": {"method": "r²SCAN", "program": "dft", "energy_above_hull_meV_per_atom": 28, "magnetic_order": "none"}, "notes_on_the_results": {"notes": ["The free electrons' plasma energy is 8.17 eV (8.1 across c and 8.4 along c). The mean ε₁ first rises through zero at 1.98 eV, but with an ε₂ of 12 that is too damped to count as a plasmon. The lowest zero that is sharp, or has little loss, is the plasmon at 23.42 eV.", "Up to 8 eV, the mean ε₂ of the transitions between bands has local peaks of 17 at 3.1 eV and 20 at 5.7 eV. It is already over 1 at 0.3 eV, the lowest energy that is looked at, so no onset is given. A clear window, in which it stays under 1 just above the plasmon, is looked for only where the plasmon lies under 5 eV.", "Between 0.5 and 5 eV, a small sphere of it in water absorbs with its most prominent peak at 1.88 eV, where its cross-section for each volume is 17 μm² per μm³ and ε is −2.8 + 11i for the polarisation that absorbs most. By 5 eV that cross-section has risen further, to 28. The sphere's plasmon needs ε₁ near −3.5 and a small ε₂.", "From 5.55 eV to 5.70 eV, ε₁ is negative for one polarisation and positive for another. But to count as hyperbolic it has to be larger in size than ε₂ in both, and no such range is 0.05 eV wide. Within that stretch it comes nearest at 5.60 eV, where ε is −1.2 + 21i across c and 1.1 + 17i along c.", "The remaining notes are on the crystal's structure and ground state.", "The crystal lies 28 meV per atom above another structure of this formula, one from Alexandria in space group Immm."]}, "run_times": {"this_property": ["r²SCAN single point with independent-particle optics (4 atoms, 882 k-points, 42 empty bands): 2.1 min on 4 vCPUs (AMD EPYC)."]}}